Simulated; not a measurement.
{"formula": "ZnBeSe2", "space_group": "Pna2_1", "property": "Raman spectrum", "method": {"name": "harmonic modes at Γ, from force constants, Born charges and Raman tensors by perturbation theory in r²SCAN, with Placzek's formula for a powder's areas at 532 nm and 300 K, off resonance", "program": "The DFT code, with our own scripts for the modes, their symmetries and their areas", "known_error": "In our tests on 40 insulators, half of 110 measured Raman lines were met within 1.4%, and nine in ten within 7%; the line of largest area was the one that is measured strongest in 8 of 10 crystals (whose spectra we took from memory), and no efficiency was set against a measured one."}, "notes": ["Strongest means of largest area. Widths aren't calculated, and a narrow line may stand taller.", "Only a few kinds of bond are examined in naming a mode's motion, so it may also stretch others.", "Stability away from Γ wasn't calculated.", "The remaining notes are on the crystal's structure and ground state.", "The gap in r²SCAN is typically 20 to 30% too narrow, by our tests."], "structure": {"cell": {"a": 6.584, "b": 7.651, "c": 6.283}, "sites": [["Zn", "4a", 0.0872, 0.1239, 0], ["Be", "4a", 0.0776, 0.6255, 0.0015], ["Se", "4a", 0.0683, 0.6108, 0.6435], ["Se", "4a", 0.0976, 0.1392, 0.6108]], "relaxed_in": "r²SCAN", "starting_structure": "a calculated one from the Alexandria database"}, "values": {"lines_allowed_by_symmetry": 45, "strongest_line_cm-1": 186, "strongest_line_percent_of_area": 41, "strongest_line_efficiency_1e-9_per_cm_per_sr": 200, "total_efficiency_1e-9_per_cm_per_sr": 480, "lines": [{"frequency_cm-1": 70, "symmetry": "A1", "area_percent_of_strongest": 2, "kinetic_energy_and_motion": "Se 52%, Zn 47%"}, {"frequency_cm-1": 70, "symmetry": "B1", "area_percent_of_strongest": "<1", "kinetic_energy_and_motion": "Se 57%, Zn 41%"}, {"frequency_cm-1": 70, "symmetry": "A2", "area_percent_of_strongest": "<1", "kinetic_energy_and_motion": "Se 56%, Zn 42%"}, {"frequency_cm-1": 89, "symmetry": "A1", "area_percent_of_strongest": 6, "kinetic_energy_and_motion": "Zn 53%, Se 46%"}, {"frequency_cm-1": 89, "symmetry": "A2", "area_percent_of_strongest": 1, "kinetic_energy_and_motion": "Zn 58%, Se 42%"}, {"frequency_cm-1": 98, "symmetry": "B2", "area_percent_of_strongest": 1, "kinetic_energy_and_motion": "Zn 52%, Se 47%"}, {"frequency_cm-1": 98, "symmetry": "B1", "area_percent_of_strongest": 1, "kinetic_energy_and_motion": "Se 54%, Zn 44%"}, {"frequency_cm-1": 111, "symmetry": "A2", "area_percent_of_strongest": "<1", "kinetic_energy_and_motion": "Se 53%, Zn 45%"}, {"frequency_cm-1": 111, "symmetry": "B2", "area_percent_of_strongest": "<1", "kinetic_energy_and_motion": "Zn 62%, Se 36%"}, {"frequency_cm-1": 121, "symmetry": "A1", "area_percent_of_strongest": 29, "kinetic_energy_and_motion": "Se 79%"}, {"frequency_cm-1": 130, "symmetry": "A2", "area_percent_of_strongest": 3, "kinetic_energy_and_motion": "Se 82%"}, {"frequency_cm-1": 132, "symmetry": "B1", "area_percent_of_strongest": 7, "kinetic_energy_and_motion": "Se 61%, Zn 33%"}, {"frequency_cm-1": 141, "symmetry": "A1", "area_percent_of_strongest": 20, "kinetic_energy_and_motion": "Se 67%, Zn 28%"}, {"frequency_cm-1": 150, "symmetry": "B2", "area_percent_of_strongest": 2, "kinetic_energy_and_motion": "Se 67%, Zn 28%"}, {"frequency_cm-1": 158, "symmetry": "B1", "area_percent_of_strongest": "<1", "kinetic_energy_and_motion": "Se 81%, Zn 16%"}, {"frequency_cm-1": 159, "symmetry": "A2", "area_percent_of_strongest": "<1", "kinetic_energy_and_motion": "Se 80%, Zn 18%"}, {"frequency_cm-1": 182, "symmetry": "A2", "area_percent_of_strongest": "<1", "kinetic_energy_and_motion": "Se 91%"}, {"frequency_cm-1": 184, "symmetry": "B2", "area_percent_of_strongest": "<1", "kinetic_energy_and_motion": "Se 96%"}, {"frequency_cm-1": 186, "symmetry": "A1", "area_percent_of_strongest": 100, "kinetic_energy_and_motion": "Se 98%"}, {"frequency_cm-1": 199, "symmetry": "B2", "area_percent_of_strongest": "<1", "kinetic_energy_and_motion": "Se 95%"}, {"frequency_cm-1": 203, "symmetry": "B1", "area_percent_of_strongest": "<1", "kinetic_energy_and_motion": "Se 79%, Zn 21%"}, {"frequency_cm-1": 207, "symmetry": "A1", "area_percent_of_strongest": "<1", "kinetic_energy_and_motion": "Zn 53%, Se 47%"}, {"frequency_cm-1": 209, "symmetry": "B2", "area_percent_of_strongest": "<1", "kinetic_energy_and_motion": "Se 52%, Zn 47%"}, {"frequency_cm-1": 211, "symmetry": "A2", "area_percent_of_strongest": "<1", "kinetic_energy_and_motion": "Se 57%, Zn 43%"}, {"frequency_cm-1": 212, "symmetry": "B1", "area_percent_of_strongest": "<1", "kinetic_energy_and_motion": "Zn 51%, Se 49%"}, {"frequency_cm-1": 214, "symmetry": "A1", "area_percent_of_strongest": 3, "kinetic_energy_and_motion": "Se 58%, Zn 42%"}, {"frequency_cm-1": 218, "symmetry": "B1", "area_percent_of_strongest": 3, "kinetic_energy_and_motion": "Se 66%, Zn 34%"}, {"frequency_cm-1": 219, "symmetry": "A1", "area_percent_of_strongest": 7, "kinetic_energy_and_motion": "Se 66%, Zn 34%"}, {"frequency_cm-1": 221, "symmetry": "B2", "area_percent_of_strongest": "<1", "kinetic_energy_and_motion": "Se 58%, Zn 41%"}, {"frequency_cm-1": 222, "symmetry": "A2", "area_percent_of_strongest": "<1", "kinetic_energy_and_motion": "Se 62%, Zn 38%"}, {"frequency_cm-1": 226, "symmetry": "B1", "area_percent_of_strongest": 1, "kinetic_energy_and_motion": "Se 68%, Zn 32%"}, {"frequency_cm-1": 226, "symmetry": "A2", "area_percent_of_strongest": 3, "kinetic_energy_and_motion": "Se 63%, Zn 37%"}, {"frequency_cm-1": 228, "symmetry": "B2", "area_percent_of_strongest": 1, "kinetic_energy_and_motion": "Se 68%, Zn 32%"}, {"frequency_cm-1": 445, "symmetry": "B2", "area_percent_of_strongest": "<1", "kinetic_energy_and_motion": "Be 94%; stretches Be–Se"}, {"frequency_cm-1": 446, "symmetry": "B1", "area_percent_of_strongest": 2, "kinetic_energy_and_motion": "Be 91%; stretches Be–Se"}, {"frequency_cm-1": 453, "symmetry": "A1", "area_percent_of_strongest": 3, "kinetic_energy_and_motion": "Be 94%; stretches Be–Se"}, {"frequency_cm-1": 455, "symmetry": "A1", "area_percent_of_strongest": 6, "kinetic_energy_and_motion": "Be 92%; stretches Be–Se"}, {"frequency_cm-1": 457, "symmetry": "A2", "area_percent_of_strongest": 1, "kinetic_energy_and_motion": "Be 92%; stretches Be–Se"}, {"frequency_cm-1": 468, "symmetry": "A2", "area_percent_of_strongest": 2, "kinetic_energy_and_motion": "Be 95%; stretches Be–Se"}, {"frequency_cm-1": 475, "symmetry": "A1", "area_percent_of_strongest": 13, "kinetic_energy_and_motion": "Be 95%; stretches Be–Se"}, {"frequency_cm-1": 479, "symmetry": "B2", "area_percent_of_strongest": 2, "kinetic_energy_and_motion": "Be 96%; stretches Be–Se"}, {"frequency_cm-1": 483, "symmetry": "B1", "area_percent_of_strongest": 1, "kinetic_energy_and_motion": "Be 95%; stretches Be–Se"}, {"frequency_cm-1": 500, "symmetry": "B2", "area_percent_of_strongest": 3, "kinetic_energy_and_motion": "Be 96%; stretches Be–Se"}, {"frequency_cm-1": 505, "symmetry": "A2", "area_percent_of_strongest": 10, "kinetic_energy_and_motion": "Be 97%; stretches Be–Se"}, {"frequency_cm-1": 511, "symmetry": "B1", "area_percent_of_strongest": 3, "kinetic_energy_and_motion": "Be 96%; stretches Be–Se"}], "optical_modes_by_where_symmetry_allows_them": {"Raman": "12A2", "Raman and infrared": "11A1 + 11B1 + 11B2"}, "mean_electronic_permittivity": 5.97}, "ground_state": {"method": "r²SCAN", "program": "dft", "energy_above_hull_meV_per_atom": 13, "magnetic_order": "none"}, "notes_on_the_results": {"notes": ["In the vibration at 186 cm⁻¹, with the largest move of an atom taken as 0.1 Å, the first-order changes of length include +0.04 to +0.06 Å for Be–Se (2.23 to 2.25 Å long) and −0.08 to −0.03 Å for Zn–Se (2.44 to 2.45 Å long).", "For the three strongest lines, the sites with at least 15% of the kinetic energy are: Se2 (54%) and Se1 (44%) in the A1 line at 186 cm⁻¹; Se2 (72%) in the A1 line at 121 cm⁻¹; Se1 (57%) and Zn (28%) in the A1 line at 141 cm⁻¹. An element's sites are numbered in the structure's order.", "Polar modes are given at their transverse frequencies, with only the Raman area that is scattered within about 15 cm⁻¹ of those. Their longitudinal and oblique waves scatter at other frequencies, up to 528 cm⁻¹, and are left out of the lines, the total and the shares."]}, "run_times": {"this_property": ["r²SCAN DFPT Γ-point phonons, permittivity and Born charges with their ground state (16 atoms, 36 k-points, further k-points of its own for the field's response): 71 s on 16 vCPUs (AMD EPYC).", "r²SCAN DFPT Raman tensors and χ⁽²⁾ with their ground state (16 atoms, 18 k-points, 4×4×4 k-mesh for the density and further k-points of its own for the field's response): 6.9 min on 16 vCPUs (AMD EPYC).", "Together these used 2.2 vCPU-hours."]}}